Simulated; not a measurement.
{"material": "amorphous SiO₂/largely crystalline HfO₂ with an oxide layer of 75% La and 25% Dy", "family": "dipole layers between amorphous silica and largely crystalline hafnia", "design": {"dopant": "La", "codopant": "Dy", "share": 25}, "added_cations_1e14_per_cm2": {"Dy": 1.81, "La": 5.44}, "method": "Learned potentials made this structure. NEP89 quenched the two films, and PET-MAD relaxed them, and then, with every mass set to 25 u, melted the middle of the stack at 5000 K, held it at 3200 K for 4.5 ps, cooled it to 1400 K in 9 ps and then to 100 K, and relaxed it. r²SCAN in our DFT code at 500 eV (PAW, Γ point, dipole correction) then relaxed it for up to 12 steps, towards 0.12 eV/Å. Atoms tagged 0 stayed where the potentials put them, and those tagged 2 moved as one body. The undoped stacks' and crystalline oxides' values were calculated beforehand in our DFT code, with the same PAW files. A threshold shift is the vacuum step of a blank, which is the same stack with a layer of HfO₂, less this stack's. The learned potential is poor for open 4f shells, so it melted Y in place of Dy, and only the DFT relaxation tells the two apart. There Dy is trivalent, with its 4f electrons held in the core, so their levels are left out of the gap.", "check_against_measurements": "This method missed its check: for six elements, differences between mean shifts were 0.32 V off, where 0.25 was allowed and predicting no change gives 0.44. That supports a large change's direction, and not its size. The other quantities are unchecked. Measured with Dy alone, in other stacks: about −0.25 V from a 1 nm cap, of which an unknown share reached the interface (Van Elshocht et al., Journal of Vacuum Science and Technology B 27, 209, 2009).", "limits": "There is no silicon channel, gate metal or fixed charge, and the layer was put at the interface by hand. The potentials have no explicit long-range electrostatics. PET-MAD's energies favour large dipoles more than r²SCAN's do, so it probably exaggerates differences between layers. The slab's free faces can set its gap. The melt's height is fixed by an assumed volume for each oxide, which the added thickness mostly repeats.", "note": "This is one small glass. Its step scatters from glass to glass by 0.6 to 1.2 V, depending on the layer, so only the mean of many is a prediction. A state's shares are as our DFT code divides it among the atoms, and another division would give other shares.", "caution": "Some of these results are doubtful; see the notes after them.", "zero_of_the_shifts": "The blank only adds HfO₂ to HfO₂, which should shift nothing, yet its vacuum step lies 0.26 ± 0.05 V from that of the stack with no layer, for an unknown cause. So the zero of these shifts is unsure by about that much, and those from the blank were mostly more negative than the measured ones.", "threshold_shift_of_all_cells_V": {"mean": -0.62, "standard_error": 0.06, "cells": 127, "mean_from_the_stack_with_no_layer": -0.359}, "r2SCAN": {"vacuum_step_hafnia_less_silica_eV": -1.129, "slab_gap_eV": 4.073, "highest_filled_state_shares": {"Si": 0.0, "O": 0.95, "Hf": 0.04, "Dy": 0.0, "La": 0.01}, "lowest_empty_state_shares": {"Si": 0.0, "O": 0.44, "Hf": 0.39, "Dy": 0.0, "La": 0.17}, "threshold_shift_V": -0.379, "largest_force_left_eV_per_angstrom": 0.103, "dopants": {"Dy": {"effective_coordination_number": 5.59, "oxygen_bond_angstrom": 2.264, "share_of_its_oxygens_on_Si": 0.33, "share_of_its_oxygens_on_Hf": 0.67}, "La": {"effective_coordination_number": 5.44, "oxygen_bond_angstrom": 2.421, "share_of_its_oxygens_on_Si": 0.3, "share_of_its_oxygens_on_Hf": 0.73}}, "Si_O_Si_bridges": 43, "oxygens_on_one_Si": 10, "O_O_bonds": 0}, "structure_from_the_learned_potentials": {"cell_angstrom": [10.5, 10.5, 30.0], "elements": "Si O O O O O O Si O Si O O Si O Si Si O O O O O O O Si O Si Si Si O Si O O Si O Si O O O Si Si O O O O O O Si Si O O O O O O Si Si O O O O O Si Si O O O O Si O Si O Si O Hf Hf O Hf Hf Hf O O Hf Hf O O Hf Hf O Hf O O O O O O O Hf O Hf Hf O O O Hf O O O O O O Hf O O Hf O O O Hf O O O Hf O O O Hf O Hf O O O O O O O Hf Hf O Hf Hf O O O O O Dy La O La O O La Dy La La La O O O O O O O O", "tags": "00010101010100010110011010101001110000010110100111100011001011001011111012222121222122121121212221111221221122111111122222211221112121211221211111111111111111111111", "positions_angstrom": [[4.192, 7.309, 6.551], [10.113, 2.678, 7.227], [5.676, 0.878, 5.429], [5.047, 2.676, 12.898], [7.445, 2.252, 6.934], [4.736, 8.226, 13.224], [2.158, 2.069, 6.705], [5.957, 8.315, 12.167], [2.629, 6.923, 6.323], [3.694, 3.424, 12.531], [1.363, 6.406, 8.651], [2.936, 7.262, 10.86], [7.486, 5.762, 8.885], [6.693, 7.176, 8.772], [5.198, 10.013, 6.248], [9.182, 0.231, 9.775], [8.448, 8.192, 6.684], [7.581, 5.239, 10.403], [9.142, 5.825, 12.4], [10.499, 6.681, 6.284], [5.989, 3.708, 5.561], [2.057, 5.046, 10.724], [1.812, 8.888, 9.311], [3.377, 1.341, 7.501], [1.185, 5.157, 16.385], [1.363, 6.176, 7.023], [1.812, 10.47, 9.809], [5.959, 2.256, 6.311], [6.928, 9.563, 12.563], [1.162, 3.162, 7.387], [6.44, 9.789, 7.269], [7.081, 4.337, 12.899], [1.545, 7.412, 9.92], [0.26, 0.311, 9.433], [8.837, 1.728, 7.531], [5.156, 6.067, 6.191], [8.263, 9.516, 9.087], [6.666, 4.734, 7.931], [5.213, 7.354, 9.389], [0.91, 6.456, 15.449], [4.788, 8.552, 5.644], [0.825, 2.158, 15.32], [4.757, 5.868, 9.979], [4.737, 2.256, 7.411], [9.05, 0.138, 11.377], [1.644, 3.34, 8.942], [6.424, 5.077, 6.337], [8.031, 0.269, 12.638], [9.931, 8.311, 13.343], [7.353, 1.728, 12.507], [2.581, 3.11, 13.614], [8.926, 6.031, 8.202], [8.643, 1.626, 9.139], [3.774, 10.405, 6.917], [6.571, 2.856, 13.354], [7.615, 5.555, 11.988], [4.245, 7.67, 8.148], [7.83, 5.786, 5.836], [5.393, 8.409, 10.627], [1.404, 4.589, 6.7], [0.843, 6.222, 13.756], [10.278, 6.912, 12.669], [8.938, 6.659, 6.691], [8.978, 0.225, 6.919], [2.028, 10.442, 11.417], [2.813, 1.052, 8.998], [0.476, 7.328, 11.188], [1.745, 3.443, 10.525], [0.539, 2.873, 11.358], [3.499, 5.718, 10.992], [6.768, 6.9, 12.35], [8.029, 9.513, 7.477], [4.535, 4.654, 15.727], [9.596, 1.617, 24.145], [4.348, 9.451, 23.044], [0.849, 8.012, 24.568], [6.097, 1.616, 24.145], [2.751, 0.075, 20.396], [9.596, 6.867, 24.144], [4.588, 6.993, 20.46], [2.598, 8.334, 22.751], [7.846, 9.454, 23.047], [2.598, 6.864, 24.141], [4.231, 4.416, 20.882], [0.844, 5.571, 24.51], [0.847, 4.2, 23.042], [0.916, 4.675, 18.458], [7.842, 5.573, 24.517], [0.621, 9.091, 18.766], [10.155, 0.306, 19.072], [7.848, 2.766, 24.571], [9.929, 7.018, 15.988], [6.097, 3.086, 22.756], [4.019, 5.073, 12.388], [7.848, 8.015, 24.571], [4.346, 8.012, 24.57], [7.846, 4.203, 23.045], [9.382, 5.527, 18.482], [6.184, 3.784, 16.602], [5.966, 5.427, 20.405], [7.784, 9.16, 20.867], [2.597, 3.084, 22.75], [4.345, 2.763, 24.569], [2.545, 9.667, 16.208], [7.842, 0.324, 24.52], [9.585, 0.364, 22.56], [7.002, 6.915, 19.409], [8.2, 0.174, 17.085], [0.85, 2.762, 24.569], [2.593, 0.36, 22.559], [2.652, 6.143, 20.506], [4.86, 2.452, 17.411], [1.082, 9.475, 20.826], [8.288, 6.887, 17.314], [1.793, 10.081, 14.341], [2.117, 7.572, 15.498], [3.351, 1.88, 20.137], [0.848, 9.45, 23.043], [9.596, 8.338, 22.756], [6.092, 0.363, 22.559], [0.844, 0.321, 24.512], [4.347, 4.201, 23.042], [2.594, 5.609, 22.558], [9.171, 8.336, 18.577], [1.193, 7.159, 19.419], [6.097, 6.864, 24.144], [6.091, 5.612, 22.558], [3.886, 3.316, 18.986], [0.518, 9.665, 16.76], [2.113, 3.058, 17.904], [4.348, 0.321, 24.515], [0.975, 4.907, 20.64], [6.098, 8.337, 22.756], [4.327, 9.56, 20.934], [9.585, 5.613, 22.558], [5.958, 8.564, 20.246], [8.215, 10.37, 19.131], [9.597, 3.088, 22.756], [2.597, 1.614, 24.142], [8.261, 3.458, 19.191], [4.347, 5.57, 24.514], [10.196, 3.134, 18.91], [6.003, 4.174, 18.852], [8.016, 3.143, 17.254], [8.929, 0.332, 13.972], [2.874, 2.956, 15.804], [5.179, 6.895, 15.352], [7.745, 1.676, 19.725], [10.067, 1.689, 17.032], [6.629, 2.635, 14.95], [6.866, 5.696, 16.595], [9.422, 6.737, 20.525], [9.306, 9.156, 15.332], [2.377, 8.576, 12.938], [0.753, 1.463, 13.149], [5.804, 0.153, 16.572], [4.405, 8.792, 16.306], [7.838, 4.651, 20.864], [3.556, 0.817, 15.943], [2.963, 5.202, 18.802], [7.411, 8.22, 16.017], [6.196, 9.718, 18.709], [2.518, 9.854, 18.466], [3.206, 2.888, 11.075]]}, "structure_after_r2SCAN": {"cell_angstrom": [10.5, 10.5, 30.0], "elements": "Si O O O O O O Si O Si O O Si O Si Si O O O O O O O Si O Si Si Si O Si O O Si O Si O O O Si Si O O O O O O Si Si O O O O O O Si Si O O O O O Si Si O O O O Si O Si O Si O Hf Hf O Hf Hf Hf O O Hf Hf O O Hf Hf O Hf O O O O O O O Hf O Hf Hf O O O Hf O O O O O O Hf O O Hf O O O Hf O O O Hf O O O Hf O Hf O O O O O O O Hf Hf O Hf Hf O O O O O Dy La O La O O La Dy La La La O O O O O O O O", "tags": "00010101010100010110011010101001110000010110100111100011001011001011111012222121222122121121212221111221221122111111122222211221112121211221211111111111111111111111", "positions_angstrom": [[4.192, 7.309, 6.551], [10.113, 2.678, 7.227], [5.676, 0.878, 5.429], [5.147, 2.732, 12.759], [7.445, 2.252, 6.934], [4.786, 8.327, 13.167], [2.158, 2.069, 6.705], [5.999, 8.414, 12.106], [2.629, 6.923, 6.323], [3.779, 3.478, 12.449], [1.363, 6.406, 8.651], [2.974, 7.299, 10.816], [7.486, 5.762, 8.885], [6.693, 7.176, 8.772], [5.198, 10.013, 6.248], [9.202, 0.23, 9.743], [8.448, 8.192, 6.684], [7.613, 5.265, 10.409], [9.181, 5.957, 12.402], [10.499, 6.681, 6.284], [5.989, 3.708, 5.561], [2.061, 5.095, 10.721], [1.845, 8.906, 9.258], [3.377, 1.341, 7.501], [1.308, 5.349, 16.292], [1.363, 6.176, 7.023], [1.799, 10.478, 9.761], [5.959, 2.256, 6.311], [6.944, 9.692, 12.491], [1.162, 3.162, 7.387], [6.44, 9.789, 7.269], [7.14, 4.452, 12.911], [1.574, 7.446, 9.887], [0.26, 0.299, 9.332], [8.837, 1.728, 7.531], [5.156, 6.067, 6.191], [8.263, 9.516, 9.087], [6.666, 4.734, 7.931], [5.213, 7.354, 9.389], [1.013, 6.644, 15.366], [4.788, 8.552, 5.644], [0.988, 2.311, 15.258], [4.771, 5.868, 9.949], [4.737, 2.256, 7.411], [9.123, 0.15, 11.342], [1.644, 3.34, 8.942], [6.424, 5.077, 6.337], [8.087, 0.365, 12.567], [10.037, 8.459, 13.298], [7.463, 1.847, 12.399], [2.688, 3.172, 13.545], [8.926, 6.031, 8.202], [8.643, 1.626, 9.139], [3.774, 10.405, 6.917], [6.65, 2.938, 13.267], [7.666, 5.654, 11.975], [4.245, 7.67, 8.148], [7.83, 5.786, 5.836], [5.406, 8.461, 10.58], [1.404, 4.589, 6.7], [0.927, 6.363, 13.689], [10.327, 7.043, 12.633], [8.938, 6.659, 6.691], [8.978, 0.225, 6.919], [1.986, 10.489, 11.363], [2.813, 1.052, 8.998], [0.503, 7.406, 11.138], [1.763, 3.497, 10.51], [0.548, 2.938, 11.33], [3.513, 5.751, 10.96], [6.819, 7.008, 12.298], [8.029, 9.513, 7.477], [4.673, 4.817, 15.583], [9.767, 1.946, 23.979], [4.519, 9.779, 22.878], [1.02, 8.34, 24.403], [6.268, 1.944, 23.98], [2.918, 0.376, 20.249], [9.767, 7.195, 23.978], [4.747, 7.276, 20.262], [2.769, 8.663, 22.586], [8.017, 9.782, 22.882], [2.768, 7.192, 23.975], [4.403, 4.718, 20.723], [1.015, 5.9, 24.345], [1.018, 4.529, 22.877], [1.061, 4.907, 18.36], [8.013, 5.902, 24.352], [0.769, 9.373, 18.646], [10.297, 0.572, 18.965], [8.019, 3.094, 24.406], [10.043, 7.208, 15.901], [6.268, 3.415, 22.59], [4.071, 5.125, 12.341], [8.019, 8.344, 24.406], [4.517, 8.341, 24.404], [8.016, 4.532, 22.88], [9.533, 5.765, 18.363], [6.328, 3.978, 16.466], [6.128, 5.709, 20.234], [7.95, 9.428, 20.705], [2.768, 3.412, 22.585], [4.516, 3.091, 24.404], [2.708, 9.884, 16.116], [8.013, 0.653, 24.354], [9.756, 0.693, 22.395], [7.164, 7.191, 19.216], [8.36, 0.416, 16.953], [1.02, 3.091, 24.403], [2.763, 0.688, 22.393], [2.818, 6.445, 20.342], [5.017, 2.675, 17.302], [1.246, 9.779, 20.688], [8.379, 7.11, 17.224], [1.953, 10.256, 14.249], [2.224, 7.754, 15.392], [3.588, 2.155, 20.024], [1.018, 9.779, 22.878], [9.767, 8.667, 22.59], [6.263, 0.692, 22.394], [1.015, 0.65, 24.347], [4.518, 4.53, 22.877], [2.764, 5.938, 22.393], [9.332, 8.606, 18.416], [1.336, 7.447, 19.308], [6.268, 7.192, 23.979], [6.262, 5.941, 22.392], [4.05, 3.584, 18.856], [0.673, 9.894, 16.65], [2.275, 3.293, 17.822], [4.518, 0.65, 24.35], [1.154, 5.18, 20.512], [6.269, 8.665, 22.591], [4.49, 9.856, 20.769], [9.756, 5.942, 22.393], [6.11, 8.848, 20.096], [8.358, 10.649, 18.992], [9.768, 3.416, 22.59], [2.768, 1.943, 23.977], [8.41, 3.735, 19.045], [4.518, 5.899, 24.348], [10.34, 3.379, 18.831], [6.16, 4.456, 18.685], [8.187, 3.413, 17.102], [8.964, 0.456, 13.911], [3.023, 3.127, 15.721], [5.266, 7.067, 15.278], [7.877, 1.956, 19.57], [10.194, 1.955, 16.935], [6.69, 2.696, 14.864], [6.995, 5.902, 16.454], [9.572, 7.046, 20.372], [9.447, 9.358, 15.306], [2.4, 8.672, 12.882], [0.829, 1.569, 13.116], [5.981, 0.362, 16.39], [4.538, 9.0, 16.226], [7.992, 4.942, 20.708], [3.72, 1.023, 15.83], [3.109, 5.478, 18.653], [7.533, 8.454, 15.942], [6.345, 10.002, 18.575], [2.671, 10.13, 18.336], [3.238, 2.943, 11.012]]}, "notes_on_the_results": {"known_limit": "Where our DFT code holds a lanthanide's 4f shell in the core, it uses pslibrary's PAW files with an added f projector. That projector was set by agreement with VASP, so a repeat in VASP isn't wholly independent. "}, "run_times": ["melt and quench of 2 cells with the learned potential PET-MAD, 64 runs (164 atoms): 2,838 to 6,521 s each on 4 vCPUs (AMD EPYC, Intel Xeon).", "r²SCAN relaxation in our DFT code, 127 runs (164 atoms): 148 to 838 s each on 16 vCPUs (AMD EPYC, Intel Xeon).", "HSE06 single point in our DFT code, 4 runs (164 atoms): 502 to 893 s each on 16 vCPUs (AMD EPYC, Intel Xeon)."]}